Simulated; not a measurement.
{"formula": "Y2NiRu3", "space_group": "R-3m", "property": "optical response and colour of a metal", "method": {"name": "r²SCAN", "program": "dft", "known_error": "In our tests on 21 metals, its reflectance near 633 nm missed the measured one by 4 percentage points in the median, but by 19 to 28 in copper, TiN and AuAl₂, and in an earlier test by 38 in VN."}, "notes": ["The spectrum is that of independent particles, without local fields or spin–orbit coupling. The free electrons' damping isn't calculated, but taken as 0.1 eV. The transitions between bands are smeared by 0.1 eV, and their lifetimes, which would smooth peaks and dips, are left out.", "A reflectance is a flat surface's at normal incidence, and the colour is that of its mirror reflection in daylight. They and ε are means over polarisations. The film is free-standing and has that mean ε, and the sunlight is AM1.5G. The sphere is far smaller than the wavelength, and a value for a range is a mean over photon energy.", "The lowest plasmon is taken as the first energy at which ε₁ rises through zero with an ε₂ under 2, or under 5 if that zero is sharp. The strongest peak of energy loss can lie far higher. Over 8 eV ε₁ often grazes zero, so the plasmon can be many eV wide, and another zero could have counted. Its energy hasn't been tested against measurement."], "values": {"unscreened_plasma_energy_of_free_electrons_eV": 3.49, "least_unscreened_plasma_energy_over_polarisations_eV": 1.75, "polarisation_of_plasmon_and_onset": "across c", "lowest_plasmon_eV": 10.27, "interband_onset_eV": null, "reflectance_percent": {"450 nm": 60, "550 nm": 68, "633 nm": 69, "650 nm": 69}, "permittivity_at_633_nm": {"ε1": -13, "ε2": 33}, "interband_ε2": {"0.5 eV": 68, "0.75 eV": 68, "1 eV": 66, "1.25 eV": 59, "1.5 eV": 59, "2 eV": 31, "3 eV": 16, "5 eV": 8.2}, "plasmonic_quality_−ε1/ε2_at_633_nm": 0.39, "colour_CIELAB": {"L*": 86, "a*": -1, "b*": 6, "C*": 6}, "sunlight_absorbed_by_an_opaque_piece_percent": 32, "daylight_through_a_10_nm_film_percent": 15, "width_of_hyperbolic_range_eV": 0.0, "absorption_of_a_small_sphere_in_water_um2_per_um3": {"400 to 700 nm": 12, "700 to 1350 nm": 2.5}, "mean_interband_ε2_from_800_to_2500_nm": 64}, "structure": {"cell": {"a": 5.214, "c": 12.998}, "sites": [["Y", "6c", 0, 0, 0.377], ["Ni", "3a", 0, 0, 0], ["Ru", "9d", 0.5, 0, 0.5]], "relaxed_in": "r²SCAN", "starting_structure": "a calculated one from the Materials Project"}, "ground_state": {"method": "r²SCAN", "program": "dft", "energy_above_hull_meV_per_atom": 0, "magnetic_order": "none"}, "notes_on_the_results": {"notes": ["The free electrons' plasma energy is 3.49 eV (4.1 across c and 1.8 along c). The plasmon is given for light polarised across c, where the crystal conducts best. That polarisation's ε₁ first rises through zero at 0.46 eV, but with an ε₂ of 77 that is too damped to count as a plasmon. The lowest zero that is sharp, or has little loss, is the plasmon at 10.27 eV.", "For light polarised across c, the ε₂ of the transitions between bands is already over 1 at 0.3 eV, the lowest energy that is looked at, so no onset is given. A clear window, in which it stays under 1 just above the plasmon, is looked for only where the plasmon lies under 5 eV.", "At 633 nm, depending on the polarisation, it reflects 70% across c and 67% along c, a contrast of 3 points.", "The absorption of a small sphere of it in water has no strong, clear peak between 0.5 and 5 eV, but rises to 65 μm² per μm³ by 5 eV. The sphere's plasmon needs ε₁ near −3.5 and a small ε₂.", "From 1.38 eV to 1.61 eV, ε₁ is negative for one polarisation and positive for another, and that is the widest of several such stretches. But to count as hyperbolic it has to be larger in size than ε₂ in both, and no such range is 0.05 eV wide. Within that stretch it comes nearest at 1.49 eV, where ε is −14 + 67i across c and 8.7 + 46i along c."]}, "run_times": {"this_property": ["r²SCAN single point with independent-particle optics (6 atoms, 9×9×9 k-mesh, 61 empty bands): 31 min on 4 vCPUs (AMD EPYC)."]}}